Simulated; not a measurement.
{"property": "adsorption energy", "adsorbate": "pyridine", "adsorbate_name": "pyridine", "adsorbate_formula": "C5H5N", "surface": "bare β-Ga₂O₃(010)", "series": ["Adsorption of pyridine on bare oxides, changing the oxide", "Adsorption of pyridine on β-Ga₂O₃(010), changing how the surface is ended"], "definition": "The energy of the slab with one adsorbate, less those of the relaxed clean slab and the free adsorbate, so that a negative one means binding. It has no zero-point, thermal or spin–orbit term.", "method": "Plane-wave PAW DFT, with a dipole correction and Gaussian smearing of 0.01 eV, extrapolated to none. r²SCAN+rVV10 relaxed the slabs at a cutoff of 570 eV with the Γ point. rev-vdW-DF2, RPBE-D3, HSE06-D3 and ωB97M-V are self-consistent single points on those structures, at 510 eV (570 for ωB97M-V). D3 is the dftd3 library's, with zero damping for RPBE and Becke–Johnson damping for HSE06. The free adsorbate is in a box, at Γ, relaxed from a conformer that the learned potential OrbMol chose. The DFT code's cutoffs are the middle of a smooth edge, and its single points have its search for lower electronic states. The slab's runs have no spin, and that with the adsorbate was tested for a magnetic state.", "slab": "The slab was cut from the bulk crystal, with 6 planes, of which the lowest 2 are held. Its back is bare and relaxed. Its cell has 48 Ga and 72 O, and one adsorbate on one side, which is 0.73 per nm².", "search": "The learned potential PET-MAD with D3 and another learned potential proposed poses from 240 starts and 64 further moves. DFT took a few steps in 10 trials, and went on to relax 2. The search was for the whole molecule, and didn't look for its reactions, whose products may lie much lower. Starts were put in contact, so a barrier may lie between the gas and a structure here.", "known_errors": "Against 25 measured energies of small molecules on bare MgO, TiO₂ and ZnO, r²SCAN+rVV10 passed our check. It missed them by 0.12 eV on average (20% of their mean), always binding too strongly, and changes between like cases by 0.08 eV (23%). The other methods' errors in the energies were 9% in rev-vdW-DF2, 17% in RPBE-D3, 24% in HSE06-D3 and 19% in ωB97M-V. In 76 adsorptions of molecules on silicon and, less often, its oxide and nitride, mostly weak ones, the mean differences from our values corrected to CCSD(T) were 8% (0.05 eV) for r²SCAN+rVV10, 10% for rev-vdW-DF2, 12% for ωB97M-V, 15% for RPBE-D3 and 17% for HSE06-D3. In 70 random cases, two searches that were at least as thorough as this one differed by over 0.05 eV in five (by up to 1.2 eV, or about 50%), and in a sixth only one of them found a minimum with the molecule whole. So a lower structure is missed in a few per cent or more. In 25 cases, 1.3 to 2 times the area moved the energy by 0.02 eV on average (1%), and 0.19 at most. In 27 cases on nine crystalline faces, a slab half as thick again moved it by 0.01 eV on average (1%) and 0.08 at most, but on rutile TiO₂(110) the thickness moved it by up to 0.3 eV (12%).", "notes": ["The energies here count from a higher, metastable form."], "adsorption_energy_eV": {"r²SCAN+rVV10": -2.17, "rev-vdW-DF2": -1.9, "RPBE-D3": -1.72, "HSE06-D3": -2.12, "ωB97M-V": -2.17}, "agreement": "The 5 functionals agree on the sign. They span 0.45 eV, or 21% of r²SCAN+rVV10's value.", "log10_of_the_desorption_rate_per_s": {"about": "Only an estimate, which takes the binding energy for the barrier. Its prefactor of 1e16 per second is assumed, and could be off by two or three powers of ten. Each 0.1 eV of error in the energy is about another, and r²SCAN+rVV10 mostly binds too strongly, so the true rate is probably higher, and may lie outside the range. A reaction may come first.", "150 °C": {"r²SCAN+rVV10": -10, "range_over_the_functionals": [-10, -4]}, "300 °C": {"r²SCAN+rVV10": -3, "range_over_the_functionals": [-3, 1]}}, "in_r²SCAN+rVV10": {"geometry": {"about": "A bond here is a distance within 0.4 Å of the sum of two covalent radii, or 0.3 Å with H.", "binding": "Its N is bonded to 1 Ga of the surface.", "bonds_to_the_surface": {"adsorbate N (which had bonds to 2 C) to surface Ga (which had bonds to 3 O)": {"ang": [2.02], "bond_index_ICOBI": [0.5]}}, "height_of_its_lowest_N_over_the_outermost_O_ang": 1.55, "its_most_changed_bonds_free_and_adsorbed_ang": {"C–N": [[1.334, 1.352], [1.334, 1.335]]}, "angles_free_and_adsorbed_deg": {"at its bonded N": [[117.1], [119.7]]}, "largest_move_in_the_slab_but_for_H_ang": {"Ga": 0.42}, "shortest_distance_to_its_periodic_images_ang": 6.82}, "parts_of_the_energy_eV": {"straining_the_slab": 0.43, "straining_the_adsorbate": 0.04, "joining_the_two_in_those_shapes": -2.64}, "rVV10's_term_within_the_whole_eV": -0.37, "bader_charges_e": {"net_on_the_adsorbate's_atoms": 0.17, "at_its_closest_bonds_before_and_after": {"adsorbate N (which had bonds to 2 C)": [-1.24, -1.36], "surface Ga (which had bonds to 3 O)": [1.85, 1.9]}}, "dipole_of_the_free_adsorbate_debye": 2.27, "shift_of_the_vacuum_level_on_adsorption_eV": -1.27, "other_relaxed_structures": [{"binding": "Its N is bonded to 1 Ga of the surface; 1 of its C is bonded to 1 O of the surface; 1 of its C is bonded to 1 Ga of the surface.", "closest_bonds": ["adsorbate N (which had bonds to 2 C) to surface Ga (which had bonds to 3 O), 1.93 Å", "adsorbate C (which had bonds to 1 C, 1 H and 1 N) to surface O (which had bonds to 2 Ga), 1.45 Å"], "energy_from_the_same_zero_eV": -1.59}], "structure": {"about": "In Å, from the slab's nearest atom, with z along the outward normal.", "cell_ang": [[11.595, 0.0, 0.0], [-2.913, 11.854, 0.0], [0.0, 0.0, 29.0]], "adsorbate": ["C 1.74 2.79 3.44", "C 2.56 1.91 2.74", "C 2.00 1.03 1.84", "N 0.66 1.03 1.60", "C -0.13 1.85 2.29", "C 0.37 2.74 3.23", "H 2.16 3.49 4.15", "H 3.64 1.91 2.88", "H 2.59 0.30 1.29", "H -1.19 1.79 2.06", "H -0.31 3.39 3.75"], "nearest_atoms_of_the_slab": ["Ga 0.00 0.00 0.00", "O 4.09 -0.74 0.06", "O 1.46 -1.12 -0.06", "O -1.33 3.16 0.06", "Ga 2.85 2.63 -0.28", "Ga 2.93 -0.70 -1.42", "O 2.72 1.26 -1.50", "O 1.32 3.52 0.04", "Ga -2.94 2.69 -0.37", "O 0.06 1.16 -1.47", "O 4.48 3.11 0.09", "O -1.62 -0.68 0.13", "Ga 5.72 -0.31 -0.35", "Ga -0.19 3.07 -1.42", "Ga 1.34 -2.94 -0.38"]}}, "orbital_levels_from_the_vacuum_eV": {"about": "A thin slab's edges differ from a thick crystal's, and may be those of either face. An empty level within 1.2 eV of the vacuum is left out.", "r²SCAN+rVV10": {"clean_slab_over_the_whole_zone": {"highest_filled": -6.41, "lowest_empty": -4.49}, "free_adsorbate": {"highest_filled": -6.22, "lowest_empty": -1.66}, "with_the_adsorbate_on_the_mesh": {"highest_filled": -5.14, "lowest_empty": -3.21, "shares_of_those_on_the_adsorbate": [0.0, 0.06]}}, "HSE06": {"clean_slab_over_the_whole_zone": {"highest_filled": -7.19, "lowest_empty": -4.08}, "free_adsorbate": {"highest_filled": -7.09, "lowest_empty": -1.31}, "with_the_adsorbate_on_the_mesh": {"highest_filled": -5.93, "lowest_empty": -2.81, "shares_of_those_on_the_adsorbate": [0.0, 0.07]}}}, "runs_below": "They are those on the slab with its adsorbate, and any that ran out of memory. The references' had like inputs, and are left out with their warnings. The first steps were stopped after six on purpose, which the DFT code can call a failure.", "run_times": ["relaxations with a learned potential, and not DFT (131 atoms): 21 s on one shared H100.", "search for poses with the learned potential PET-MAD-S 1.6.0 and D3 (131 atoms): 1,466 s on 16 vCPUs (AMD EPYC).", "r²SCAN+rVV10 first steps from several poses in the DFT code, 3 runs (131 atoms): 209 to 457 s each on 8 vCPUs (AMD EPYC).", "r²SCAN+rVV10 relaxation, 2 runs (131 atoms): 210 to 219 s each on 8 vCPUs (AMD EPYC).", "r²SCAN+rVV10 single point, 2 runs (131 atoms): 189 to 455 s each on 8 vCPUs (AMD EPYC).", "rev-vdW-DF2 and RPBE single points (131 atoms): 48 s on 8 vCPUs (AMD EPYC).", "HSE06 single point (131 atoms): 17 s on one H200.", "ωB97M-V single point (131 atoms): 25 s on one H200."]}